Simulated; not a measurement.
{"formula": "AgCoScCl6", "space_group": "P-31c", "property": "band gap", "method": {"name": "HSE06, without phonons or spin–orbit coupling", "program": "dft", "known_error": "In our tests on 44 magnetic insulators of 3d metals, HSE06 missed the measured gap, mostly an edge of absorption, by 0.7 eV on average, and was usually too wide."}, "notes": ["HSE06's band edges were sought on its k-mesh, at points where the ground state's bands lie at or near their edges, and where its own levels pointed to a narrower gap. So a place that symmetry doesn't fix is usually taken from those bands, and is only rough.", "Excitations within a partly filled d shell can absorb light far below this gap.", "Coordinates of k are in the reciprocal axes of the conventional cell.", "The remaining notes are on the crystal's structure and ground state.", "r²SCAN+U can choose the wrong magnetic order, or give one to a crystal that really has none."], "caution": "The crystal's structure or ground state is in some doubt; see the notes after the results.", "values": {"band_gap_eV": 3.8, "gap_type": "indirect, but nearly direct", "valence_top_at": "near k = (0.33, 0.31, 0.3)", "conduction_bottom_at": "M", "least_direct_gap_eV": 3.82, "least_direct_gap_at": "M", "sizes_of_the_largest_moments_within_atomic_spheres_μB": {"Co": 2.69}}, "structure": {"cell": {"a": 6.341, "c": 11.955}, "sites": [["Ag", "2b", 0, 0, 0], ["Co", "2c", "1/3", "2/3", 0.25], ["Sc", "2d", "2/3", "1/3", 0.25], ["Cl", "12i", 0.0041, 0.357, 0.1336]], "relaxed_in": "r²SCAN+U (U = 2.3 eV on Co)", "starting_structure": "a calculated one from the Alexandria database"}, "ground_state": {"method": "r²SCAN+U", "program": "dft", "energy_above_hull_meV_per_atom": 12, "band_gap_eV": 2.59, "magnetic_order": "antiferromagnetic", "kind_of_order_is_decided_in_this_method": false}, "notes_on_the_results": {"notes": ["The remaining notes are on the crystal's structure and ground state.", "The magnetic order is undecided, since the lowest states are too close to rank with confidence."]}, "run_times": {"this_property": ["HSE06 single point with band energies (18 atoms, 32 k-points, bands at 3 k-points, spin-polarised): 2.0 min on 16 vCPUs (Intel Xeon)."]}}